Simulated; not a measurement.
{"formula": "CH6N2", "space_group": "P2_1/c", "property": "lattice thermal conductivity", "of": {"temperature_K": 600}, "method": {"name": "the phonons' Boltzmann equation with three-phonon, four-phonon and isotope scattering, and wave-like tunnelling between branches, on forces from r²SCAN+rVV10", "program": "The DFT code, phono3py 4.13 and FourPhonon 1.3, with our own scripts for the force constants", "known_error": "In our tests near 300 K, some in PBEsol, crystals that were too anharmonic for this method or had imaginary modes came out at 0.3 to 4 times the measured value."}, "notes": ["An element's sites are numbered in the order in which the structure lists them.", "Wavevectors q are in the reciprocal axes of the conventional cell.", "The remaining notes are on the crystal's structure and ground state.", "In a crystal of molecules, the gap in r²SCAN+rVV10 was typically 35 to 45% narrower than by G₀W₀ in our tests."], "caution": "Some of these results are doubtful; see the notes after them.", "structure": {"cell": {"a": 9.815, "b": 3.805, "c": 7.447, "beta": 107.51}, "sites": [["C", "4e", 0.1599, 0.0467, 0.4633], ["H", "4e", 0.0952, 0.6044, 0.8429], ["H", "4e", 0.1133, 0.1888, 0.9564], ["H", "4e", 0.1531, 0.5788, 0.0925], ["H", "4e", 0.3134, 0.1342, 0.3333], ["H", "4e", 0.3746, -0.0363, 0.0561], ["H", "4e", 0.4933, 0.2221, 0.63], ["N", "4e", 0.3071, 0.0478, 0.4612], ["N", "4e", 0.3884, 0.2178, 0.1062]], "relaxed_in": "r²SCAN+rVV10", "starting_structure": "a measured one from the Crystallography Open Database"}, "values": {"conductivity_W_per_m_K": null}, "ground_state": {"method": "r²SCAN+rVV10", "program": "dft", "energy_above_hull_meV_per_atom": 218, "magnetic_order": "none"}, "notes_on_the_results": {"notes": ["The conductivity isn't settled, since at 600 K the calculated widths of its phonons are on average 64.1% of their frequencies, counting none as over 100%, and we trust this perturbation theory only up to 8%. Without four-phonon scattering, whose calculated rates are unsure once they are so high, the mean width would be 9.3%. The fitted force constants give no imaginary phonon.", "Much of the heat would pass by tunnelling between modes, which this method overestimates in a crystal of weakly bound layers, chains or molecules. The solution itself came to 6.96 W/(m K), as a mean over directions. That and the figures below may be far off, and count as no values. In our tests, crystals that were too anharmonic mostly came out at 0.4 to 0.9 times their measured conductivities, but CuI at 4 times. The force constants were fitted to the forces in 70 randomly displaced supercells, with Born charges found by perturbation theory with r²SCAN.", "By direction, the solution came to 5.66 W/(m K) along a, 7.24 along b and 7.78 along c, and its principal values are 5.66, 7.24 and 7.99. The lowest lies along a. The lowest isn't settled, since much of it is tunnelling between modes, which this method overestimates across weakly bound layers or chains. The middle principal value, 7.24, may be too high, since 99% of it is tunnelling between modes, which this method overestimates across weakly bound chains or molecules.", "The heat capacity is 3.05 MJ/(m³ K). In displacements as large as classical thermal motion's, the cubic forces are 21% of the harmonic ones. The strongest bonds set that figure, which says little of a loosely held atom. Over all the modes, most of which carry little heat, the phonons' widths are on average 64.1% of their frequencies, and would be 9.3% without four-phonon scattering. Four-phonon collisions make 71% of the scattering of those that carry the heat.", "Half of the heat is carried by phonons below 51 cm⁻¹, and nine tenths below 180, in a spectrum that reaches 3501 and whose widest gap runs from 1692 to 2950. Half is carried by free paths of over 0.45 nm, in modes that hold 0.81% of the heat capacity. Half is carried by phonons that are faster than 2.0 km/s, and half by those that live longer than 0.17 ps. These medians follow whichever modes still carry the heat, so more scattering can raise them.", "By frequency, in steps of 100 cm⁻¹ from zero, the shares of the heat are 77, 15, 1, 0, 1, 0, 0, 0 and 2%, with 4% above 900. By branch, counted from the lowest at each wavevector, the first 6 carry 26, 28, 12, 2, 1 and 1%, and the other 102 together 30%.", "These are the 8 modes with the largest shares of the heat on this mesh of 135 wavevectors, each with its number of equivalent wavevectors, its frequency, speed and lifetime, and their joint share: branch 1 at q = (0, 0, 1/5), ×2, 18 cm⁻¹, 2.2 km/s, 1.6 ps, 5.3%; branch 2 at q = (1/3, 1/9, −1/5), ×4, 45 cm⁻¹, 2.9 km/s, 0.46 ps, 5.2%; branch 2 at q = (0, 0, 1/5), ×2, 23 cm⁻¹, 2.7 km/s, 0.94 ps, 4.7%; branch 1 at q = (1/3, 0, −1/5), ×2, 20 cm⁻¹, 1.8 km/s, 1.3 ps, 3.7%; branch 3 at q = (0, 1/9, 0), ×2, 44 cm⁻¹, 4.1 km/s, 0.28 ps, 3.5%; branch 3 at q = (0, 1/9, 1/5), ×4, 54 cm⁻¹, 3.8 km/s, 0.17 ps, 3.0%; branch 2 at q = (1/3, 0, −1/5), ×2, 29 cm⁻¹, 2.2 km/s, 0.62 ps, 2.6%; branch 2 at q = (1/3, 1/9, 0), ×4, 45 cm⁻¹, 2.6 km/s, 0.26 ps, 2.5%. The modes nearest Γ also stand for the longer waves that the mesh misses, so their shares, and those of the lowest frequencies, depend on the mesh. The four-phonon rates are sampled at random, so the lifetime and share of a mode that is scattered mostly that way can be far off.", "It would be 4% higher without four-phonon scattering, the same with one isotope of each element, and the same by relaxation times, which treat every collision as resisting the flow. Tunnelling between modes gives 99% of it, or 6.9 W/(m K), which is left out of the shares of the heat above. In grains of 100 nm, whose walls scatter every phonon, it is 6.96 W/(m K), or 100% as much. That includes 6.9 W/(m K) of tunnelling, which was calculated again with the walls' scattering added to the modes' widths. Of the heat in those grains, tunnelling aside, half is carried below 51 cm⁻¹ and nine tenths below 182, and the lowest three branches carry 65%. Tunnelling isn't calculated again for the mean values without four-phonon scattering and with one isotope of each element, but is held at 6.9 W/(m K).", "By the fitted force constants, the lowest optical mode at Γ is 66 cm⁻¹, with 55% of its kinetic energy on C, 23% on N (14% on N1) and 22% on H; and the lowest mode of the waves that double the cell, at q = (1/2, 0, 0), is 28 cm⁻¹, moving the atoms mostly along c, with 68% of its kinetic energy on N (36% on N2 and 32% on N1), 19% on C and 13% on H. Under 40 cm⁻¹ the fit can be off by tens of cm⁻¹, and can hide a weak instability. A mode can be low because its atoms are heavy, so these shares needn't show which atom is held most loosely.", "At 600 K its phonons are strongly damped. Heat then also shifts their frequencies, which is left out, and can change the value by a third or more. The widths and the four-phonon share may be too high, and the conductivity too low, since the crystal has stiff bonds, with phonons up to 3501 cm⁻¹, and where such bonds swing, as in a molecular ion, this method can overstate four-phonon scattering. Hydrogen's zero-point motion is large, and its effect on the force constants is left out. In our test, r²SCAN gave LiH 1.5 times its measured conductivity, and NaH 3 times a pressed pellet's.", "In its harmonic spectrum, by frozen waves, a mode at Γ or on the zone's boundary is too soft, beside the calculation's noise, to be sure of its frequency or that it's real.", "The remaining notes are on the crystal's structure and ground state.", "Its volume ends 8% smaller than in the measured structure from which it began. The calculation leaves out thermal and zero-point expansion."]}, "run_times": {"this_property": ["Drawing of randomly displaced supercells: 6 s on 4 vCPUs (Intel Xeon).", "r²SCAN+rVV10 single point, 74 runs: from 4 s (108 atoms, 2×2×2 k-mesh) to 25 s (144 atoms, 2×2×2 k-mesh) on 16 vCPUs, summing to 11 min.", "r²SCAN DFPT permittivity and Born charges with their ground state (36 atoms, 36 k-points, further k-points of its own for the field's response): 20 s on 16 vCPUs (Intel Xeon).", "phono3py and FourPhonon, phonon Boltzmann transport with three-phonon scattering and randomly sampled four-phonon processes, after a fit of force constants to given forces (36 atoms, 135 three-phonon q-points): 16 min on 16 vCPUs (AMD EPYC).", "Together these used 7.3 vCPU-hours."]}}